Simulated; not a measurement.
{"conductor": "ZrN (rock salt)", "boundary": "Σ7 (321)[-111] symmetric tilt boundary", "disorientation_deg": 38.2, "series": ["The resistance of grain boundaries in ZrN (rock salt): symmetric tilt about [-111]", "The resistance of grain boundaries in ZrN (rock salt): symmetric tilt about [11-2]", "The resistance of the Σ7 (321)[-111] symmetric tilt boundary in cubic conductors"], "method": "Landauer transmission at zero bias between two semi-infinite perfect crystals, from plane-wave PAW DFT in our DFT code, in r²SCAN, PBEsol and LAK (the meta-GGA of Lebeda, Aschebrock and Kümmel), all on one structure. The junction's potential comes from a slab of 156 atoms, with about 15 Å or more of each crystal, k-points that span 57 Å or more, Fermi–Dirac occupations at 300 K and no search for lower electronic states. Each crystal's potential comes from a bulk run of its own. The plane waves fade out smoothly around 510 eV in r²SCAN, 480 eV in PBEsol and 570 eV in LAK. The conductance per area, G, is averaged over the electrons' energies at 300 K, with the atoms at rest, and is summed over 398 inequivalent k-points in r²SCAN, which the program refined. With G₁ and G₂ the perfect crystals' ballistic conductances, the specific resistance is 1/G − (1/G₁ + 1/G₂)/2, a formula that takes the arriving electrons' directions to be randomised. 1 fΩ m² is 10⁻¹⁵ Ω m². In r²SCAN, PBEsol and LAK we left out the program's second self-consistent run, at 300 K and on refined k-points.", "structure_found_by": "The clean boundary is flat, ordered and at 0 K. 401 trials on interatomic potentials, ranked by the learned potential PET-MAD, proposed its forms, at the crystal's own composition. r²SCAN relaxed the best in a periodic bicrystal, whose boundaries are about 13 Å apart, and this is the lowest that ended soundly, or the simplest that ties with it. It was then set between two perfect crystals at r²SCAN's lattice, which were held at the offset of that bicrystal's grains, and r²SCAN relaxed the 19 Å between them again, in a slab with about 7 Å or more of each.", "tests": "On 15 ordered grain boundaries in 11 conductors, 25 Å of each crystal in the slab changed the resistance by at most 0.5%. Relaxing a region about 10 Å thicker around each of those boundaries changed its resistance by at most 2%. As a second code, SIESTA with TBtrans repeated 200 of our smaller ordered boundaries in PBEsol, on the same structures and by the same formula. Of those, 95 had a guest, and 183 were drawn at random. It gave no result on 2 more. Our DFT code's whole resistance differed from SIESTA's by a median 1.3%, and by at most 20%.", "lab_check": "We found no usable measurement of the resistance of a boundary or fault in such a compound. On elemental metals' clean boundaries this method missed its lab check, as in earlier studies, since real polycrystals resisted up to several times as much.", "doubts": ["Some of these results are doubtful; see the notes after them."], "results": {"r²SCAN": {"specific_resistance_fOhm_m2": 1.16, "conductance_per_fOhm_m2": 0.4899, "perfect_crystal's_ballistic_conductance_per_fOhm_m2": 1.14, "percent_of_channels_reflected": 56.9, "program's_estimate_of_the_k_sum's_error_in_the_conductance_percent": 0.6}, "PBEsol": {"specific_resistance_fOhm_m2": 1.14, "conductance_per_fOhm_m2": 0.4963, "perfect_crystal's_ballistic_conductance_per_fOhm_m2": 1.14, "percent_of_channels_reflected": 56.4, "program's_estimate_of_the_k_sum's_error_in_the_conductance_percent": 0.6}, "LAK": {"specific_resistance_fOhm_m2": 1.18, "conductance_per_fOhm_m2": 0.4859, "perfect_crystal's_ballistic_conductance_per_fOhm_m2": 1.13, "percent_of_channels_reflected": 57.2, "program's_estimate_of_the_k_sum's_error_in_the_conductance_percent": 0.6}}, "range_across_methods_as_percent_of_their_mean": 3.5, "resistivity_that_one_such_boundary_across_a_line_every_10_nm_would_add_uOhm_cm": {"r²SCAN": 11.6, "PBEsol": 11.4, "LAK": 11.8}, "copper_calculated_likewise": {"boundary": "Σ5 (210)[001] symmetric tilt boundary", "specific_resistance_fOhm_m2": {"r²SCAN": 0.142, "PBEsol": 0.14, "LAK": 0.146}, "this_boundary's_over_that": {"r²SCAN": 8.2, "PBEsol": 8.1, "LAK": 8.1}}, "the_boundary": {"about": "In r²SCAN, for the clean boundary in the periodic bicrystal. A bond joins unlike atoms within 2.87 Å. An atom is disturbed if its neighbours lie, as a root mean square, over a tenth of the shortest bond from their places in either grain.", "lattice_constants_A": [4.586, 4.586, 4.586], "energy_J_m2": 2.293, "excess_volume_A3_per_A2": 0.49, "repeat's_area_A2": 39.3, "the_boundary's_plane_is": "no mirror or glide plane", "disturbed_atoms_per_nm2": 45.8, "net_bonds_missing_per_nm2": 12.7, "shortest_distances_A": {"bicrystal": {"N–N": 2.67, "N–Zr": 2.14, "Zr–Zr": 2.77}, "bulk": {"N–N": 3.24, "N–Zr": 2.29, "Zr–Zr": 3.24}}}, "its_electrons": {"method": "r²SCAN", "percent_reflected_at_0.15_eV_below_the_Fermi_level_at_it_and_0.15_eV_above": [58, 57, 56], "least_and_most_Bader_charge_e": {"between_the_crystals": {"N": [-1.99, -1.81], "Zr": [1.6, 2.1]}, "in_the_lower_crystal": {"N": -1.98, "Zr": 1.98}}}, "structure": {"repeat_in_the_plane_A": [[5.2953, 4.9533, 0.0], [-2.6477, 4.9533, 0.0]], "lower_crystal": {"fills_the_heights_below_A": 3.303, "vectors_A": [[-2.6477, 4.9533, 0.0], [-5.2953, -4.9533, 0.0], [0.0, -3.1843, 0.6128]], "atoms_A": [["Zr", 2.598, 8.361, 6.673], ["N", 3.922, 9.068, 10.35]]}, "atoms_between_A": [["N", 1.272, 4.466, 3.607], ["Zr", 2.593, 9.418, 3.63], ["N", 1.275, 1.284, 4.222], ["Zr", 2.592, 6.239, 4.222], ["N", -1.369, 3.055, 4.824], ["Zr", 2.596, 3.058, 4.833], ["N", 3.915, 4.826, 5.445], ["Zr", -0.046, 4.824, 5.45], ["N", 1.263, 6.595, 6.075], ["Zr", -0.065, 1.643, 6.062], ["N", 1.279, 3.407, 6.662], ["Zr", 2.6, 8.355, 6.653], ["Zr", 2.609, 5.167, 7.278], ["N", -1.386, 5.181, 7.29], ["N", 3.922, 6.944, 7.898], ["Zr", -0.066, 6.956, 7.924], ["Zr", -0.035, 3.769, 8.481], ["N", 3.901, 3.764, 8.531], ["N", 1.264, 5.522, 9.144], ["Zr", -0.066, 0.538, 9.169], ["N", 1.288, 2.336, 9.711], ["Zr", 2.578, 7.31, 9.707], ["N", -1.422, 4.151, 10.337], ["Zr", 2.587, 4.103, 10.474], ["N", 3.908, 5.849, 10.994], ["Zr", -0.15, 5.909, 11.07], ["Zr", -0.1, 2.763, 11.366], ["N", 1.295, 7.664, 11.41], ["N", 1.106, 4.516, 12.292], ["Zr", 2.352, 9.398, 12.688], ["Zr", 2.493, 6.283, 12.723], ["N", 1.142, 1.268, 12.734], ["N", 1.371, 7.614, 14.076], ["Zr", -0.047, 2.585, 14.13], ["Zr", -0.079, 5.806, 14.37], ["N", 3.975, 5.786, 14.459], ["Zr", 2.751, 4.017, 15.139], ["N", -1.305, 4.048, 15.162], ["N", 1.411, 2.237, 15.752], ["Zr", 2.675, 7.218, 15.762], ["Zr", 0.064, 0.456, 16.315], ["N", 1.356, 5.439, 16.367], ["N", 1.345, 8.63, 16.966], ["Zr", 0.07, 3.674, 16.995], ["Zr", 0.037, 6.836, 17.541], ["N", 4.024, 6.852, 17.59], ["N", -1.276, 5.08, 18.201], ["Zr", 2.702, 5.085, 18.217], ["N", 1.384, 3.31, 18.814], ["Zr", 2.693, 8.27, 18.82], ["N", 1.363, 6.506, 19.416], ["Zr", 0.037, 1.554, 19.431], ["N", 4.016, 4.737, 20.04], ["Zr", 0.058, 4.733, 20.044], ["N", -1.277, 2.967, 20.652], ["Zr", 2.698, 2.967, 20.654], ["N", -1.274, 6.147, 21.266], ["Zr", 2.697, 6.145, 21.268], ["N", 1.371, 4.375, 21.88], ["Zr", 2.691, 9.326, 21.855]], "upper_crystal": {"fills_the_heights_above_A": 22.183, "vectors_A": [[2.6477, -4.9533, 0.0], [5.2953, 4.9533, 0.0], [0.0, 3.1843, 0.6128]], "atoms_A": [["Zr", 0.05, 1.546, 19.425], ["N", -1.274, 0.838, 23.102]]}}, "notes_on_the_results": {"doubts": ["In the transmission's longer slab r²SCAN leaves a force of 0.16 eV/Å on a relaxed atom."]}, "run_times": ["r²SCAN relaxation between two leads, in our DFT code (104 atoms): 294 s on 32 vCPUs (Intel Xeon).", "r²SCAN transmission in our DFT code (156 atoms): 100 s on one H100.", "PBEsol transmission in our DFT code (156 atoms): 118 s on one H100.", "LAK transmission in our DFT code (156 atoms): 123 s on one H100."]}